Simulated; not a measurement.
{"formula": "Cs2PtCl3F", "space_group": "Amm2", "property": "electric field gradients and quadrupole couplings", "method": {"name": "r²SCAN+rVV10", "program": "dft", "known_error": "In our tests on 74 crystals, 83 quadrupole couplings of various elements lay typically 10% from the measured ones, and within 25% four times in five, though small ones can be far off."}, "notes": ["The gradients are for atoms at rest. Vzz is the tensor's principal value of largest size. A coupling is the size of eQVzz/h, for the isotope's tabulated quadrupole moment Q (Stone, IAEA, INDC(NDS)-0833, 2021). A site's number counts its element's sites in the structure's order.", "Spin–orbit coupling is left out, which can move the gradients at and beside Pt. In our tests it moved some heavy elements' by next to nothing, and Bi's in Bi₂Se₃ by over half.", "The remaining notes are on the crystal's structure and ground state.", "In our tests on compounds of Rh, Ir, Pd, Pt or Au with oxygen or a halogen, the gap in r²SCAN+rVV10 was typically 30 to 50% narrower than HSE06's, which may itself be too wide.", "With spin–orbit coupling a gap in r²SCAN+rVV10 is usually too narrow, so it needn't be nearer the real one than the gap without."], "values": {"sites": {"Cs": {"Vzz_1e21_V_per_m2": 6.59, "asymmetry": 0.57, "isotope": "133Cs", "quadrupole_coupling_size_MHz": 0.546, "highest_NQR_line_MHz": 0.113}, "Pt": {"Vzz_1e21_V_per_m2": null}, "Cl1": {"Vzz_1e21_V_per_m2": 21.3, "asymmetry": 0.13, "Vzz_axis": "along c (towards a neighbouring Pt)", "isotope": "35Cl", "quadrupole_coupling_size_MHz": 42.1, "highest_NQR_line_MHz": 21.1}, "Cl2": {"Vzz_1e21_V_per_m2": 19.4, "asymmetry": 0.1, "Vzz_axis": "along b (towards a neighbouring Pt)", "isotope": "35Cl", "quadrupole_coupling_size_MHz": 38.3, "highest_NQR_line_MHz": 19.2}, "F": {"Vzz_1e21_V_per_m2": 15.4, "asymmetry": 0.11}}}, "structure": {"cell": {"a": 4.439, "b": 9.257, "c": 10.671}, "sites": [["Cs", "4d", 0, 0.2166, 0], ["Pt", "2b", 0.5, 0, 0.252], ["Cl", "2b", 0.5, 0, 0.4654], ["Cl", "4e", 0.5, 0.2497, 0.2478], ["F", "2b", 0.5, 0, 0.0621]], "relaxed_in": "r²SCAN+rVV10", "starting_structure": "a calculated one from the Open Quantum Materials Database"}, "ground_state": {"method": "r²SCAN+rVV10", "program": "dft", "energy_above_hull_meV_per_atom": 54, "magnetic_order": "none"}, "notes_on_the_results": {"notes": ["In 10²¹ V/m², Vzz comes out as −15.9 (asymmetry 0.73) at Pt. That isn't given as a value, since it's what is left of large parts that cancel, on which our codes have disagreed.", "By Löwdin's projections, Cl1's p orbital along the axis of Vzz holds 1.57 electrons, and the two across it 1.88 each on average; Cl2's p orbital along the axis of Vzz holds 1.61 electrons, and the two across it 1.88 each on average. These counts move charge from anions to cations, so they compare only between sites with like neighbours, and to about 0.03 electron. In our tests such counts followed large changes of a gradient, but not always those of about 10%."]}, "run_times": {"this_property": ["r²SCAN+rVV10 single point with electric field gradients (7 atoms, 168 k-points): 30 s on 4 vCPUs (Intel Xeon).", "r²SCAN+rVV10 single point (7 atoms, 168 k-points): 10 s on 4 vCPUs (AMD EPYC).", "Together these used 2.7 vCPU-minutes."]}}